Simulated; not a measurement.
{"material": "amorphous SiO₂/largely crystalline HfO₂ with an oxide layer of 75% Li and 25% Th", "family": "dipole layers between amorphous silica and largely crystalline hafnia", "design": {"dopant": "Th", "codopant": "Li", "share": 75}, "added_cations_1e14_per_cm2": {"Li": 5.44, "Th": 1.81}, "method": "Learned potentials made this structure. NEP89 quenched the two films, and PET-MAD relaxed them, and then, with every mass set to 25 u, melted the middle of the stack at 5000 K, held it at 3200 K for 4.5 ps, cooled it to 1400 K in 9 ps and then to 100 K, and relaxed it. r²SCAN at 500 eV (PAW, Γ point, dipole correction) then relaxed it for up to 12 steps, towards 0.12 eV/Å. Atoms tagged 0 stayed where the potentials put them, and those tagged 2 moved as one body. The undoped stacks' and crystalline oxides' values were calculated beforehand in the DFT code, with the same PAW files. A threshold shift is the vacuum step of a blank, which is the same stack with a layer of HfO₂, less this stack's.", "check_against_measurements": "This method missed its check: for six elements, differences between mean shifts were 0.32 V off, where 0.25 was allowed and predicting no change gives 0.44. That supports a large change's direction, and not its size. The other quantities are unchecked. No measured shift was compared for Li. No measured shift was compared for Th.", "limits": "There is no silicon channel, gate metal or fixed charge, and the layer was put at the interface by hand. The potentials have no explicit long-range electrostatics. PET-MAD's energies favour large dipoles more than r²SCAN's do, so it probably exaggerates differences between layers. The slab's free faces can set its gap. The melt's height is fixed by an assumed volume for each oxide, which the added thickness mostly repeats.", "note": "This is one small glass. Its step scatters from glass to glass by 0.6 to 1.2 V, depending on the layer, so only the mean of many is a prediction. A state's shares are as the DFT code divides it among the atoms, and another division would give other shares.", "zero_of_the_shifts": "The blank only adds HfO₂ to HfO₂, which should shift nothing, yet its vacuum step lies 0.26 ± 0.05 V from that of the stack with no layer, for an unknown cause. So the zero of these shifts is unsure by about that much, and those from the blank were mostly more negative than the measured ones.", "threshold_shift_of_all_cells_V": {"mean": -0.895, "standard_error": 0.072, "cells": 128, "mean_from_the_stack_with_no_layer": -0.631}, "r2SCAN": {"vacuum_step_hafnia_less_silica_eV": 0.298, "slab_gap_eV": 2.972, "highest_filled_state_shares": {"O": 0.92, "Si": 0.0, "Hf": 0.06, "Li": 0.0, "Th": 0.02}, "lowest_empty_state_shares": {"O": 0.66, "Si": 0.33, "Hf": 0.0, "Li": 0.01, "Th": 0.0}, "threshold_shift_V": -2.123, "largest_force_left_eV_per_angstrom": 0.097, "dopants": {"Li": {"effective_coordination_number": 3.05, "oxygen_bond_angstrom": 1.922, "share_of_its_oxygens_on_Si": 0.5, "share_of_its_oxygens_on_Hf": 0.65}, "Th": {"effective_coordination_number": 5.49, "oxygen_bond_angstrom": 2.324, "share_of_its_oxygens_on_Si": 0.27, "share_of_its_oxygens_on_Hf": 0.64}}, "Si_O_Si_bridges": 43, "oxygens_on_one_Si": 9, "O_O_bonds": 0}, "structure_from_the_learned_potentials": {"cell_angstrom": [10.5, 10.5, 28.0], "elements": "O Si O O O O O O Si Si O O O Si O O O Si O O Si O O O Si Si O Si Si Si Si O O O O O O Si Si O Si O Si O O O O O Si Si O O O Si O O O Si O O Si O Si O O Si Si O O O O O Hf O O O Hf O O O O O O O O O Hf O Hf O O O O O O O Hf O O O O O Hf O Hf O O O Hf O Hf Hf Hf O O O Hf O Hf Hf O O O Hf Hf O Hf O Hf O O Hf O O O Hf O Hf Hf Hf O Hf O O O O Li O O Th Th Li Li O Li O Li O Li", "tags": "110000110001111101010001101100011000100010010101110001001001010101101000212111222211222212122122111221111212222212121111211221222122111112122111111111111111111", "positions_angstrom": [[9.985, 6.748, 11.924], [0.442, 1.556, 9.116], [7.84, 9.416, 5.771], [8.157, 5.403, 7.56], [1.144, 0.239, 6.017], [3.814, 4.537, 5.758], [6.866, 8.317, 10.001], [7.045, 0.744, 9.674], [5.002, 1.686, 6.293], [2.759, 5.348, 6.721], [5.724, 2.92, 5.547], [4.099, 1.323, 12.316], [4.965, 10.028, 10.476], [4.741, 10.346, 12.061], [9.302, 4.23, 12.411], [8.201, 8.636, 12.534], [7.448, 3.324, 9.068], [9.076, 5.475, 11.43], [1.737, 1.59, 8.14], [3.641, 9.22, 12.556], [8.158, 5.497, 5.932], [0.932, 2.723, 5.819], [3.029, 6.828, 6.139], [9.389, 4.996, 9.877], [9.715, 8.368, 11.962], [9.995, 9.21, 8.823], [9.842, 8.783, 10.364], [3.002, 5.008, 13.026], [6.322, 9.556, 6.337], [4.019, 7.942, 6.755], [8.679, 4.283, 8.61], [5.454, 5.888, 10.032], [7.575, 6.056, 11.359], [1.177, 5.092, 6.619], [6.14, 9.698, 7.955], [0.122, 8.522, 5.774], [3.055, 6.605, 12.486], [4.744, 5.787, 8.617], [5.435, 4.437, 6.002], [9.903, 0.354, 8.872], [6.398, 6.977, 10.824], [5.652, 0.36, 5.676], [0.051, 3.935, 6.397], [3.782, 3.963, 12.023], [9.838, 3.474, 7.792], [5.356, 2.644, 10.416], [8.956, 8.503, 7.81], [4.517, 7.757, 14.44], [4.197, 7.688, 12.882], [6.309, 2.154, 9.208], [4.578, 7.365, 8.191], [5.369, 8.294, 5.923], [9.338, 4.465, 5.443], [7.596, 9.8, 13.539], [8.583, 6.984, 5.532], [2.973, 9.179, 6.664], [0.424, 2.34, 10.414], [1.333, 9.26, 6.621], [5.412, 1.902, 7.838], [1.487, 4.516, 13.147], [9.041, 8.372, 6.189], [6.124, 10.226, 12.909], [1.845, 1.586, 6.52], [8.714, 0.458, 13.566], [5.596, 4.886, 7.564], [4.899, 2.782, 11.986], [6.282, 9.78, 9.547], [3.397, 1.702, 6.11], [0.223, 9.147, 12.958], [3.217, 5.222, 8.303], [0.969, 8.95, 8.178], [6.674, 5.241, 5.303], [6.434, 7.722, 22.271], [9.682, 0.156, 16.554], [10.39, 5.984, 22.644], [4.116, 4.624, 17.017], [7.914, 9.598, 17.111], [1.131, 9.125, 18.29], [2.332, 9.48, 22.691], [5.137, 9.471, 22.64], [2.65, 4.224, 20.867], [10.431, 4.236, 20.681], [3.922, 9.436, 19.029], [6.522, 9.318, 18.615], [2.332, 5.974, 22.685], [7.906, 0.726, 20.88], [6.432, 0.723, 22.267], [7.578, 9.476, 22.697], [0.099, 4.284, 18.353], [10.437, 0.727, 20.684], [6.475, 6.092, 18.792], [10.382, 2.487, 22.635], [2.656, 0.725, 20.876], [8.868, 7.707, 17.107], [5.187, 7.717, 20.682], [7.909, 7.73, 20.886], [2.651, 9.428, 16.99], [8.326, 2.859, 14.78], [7.36, 9.366, 15.089], [5.18, 4.222, 20.674], [2.326, 2.479, 22.686], [4.449, 10.261, 16.694], [5.298, 0.461, 18.386], [9.188, 9.636, 18.95], [2.804, 2.763, 17.141], [10.439, 7.741, 20.691], [1.806, 3.363, 18.756], [7.903, 4.231, 20.874], [3.77, 5.974, 21.158], [7.573, 2.476, 22.686], [9.021, 5.98, 21.17], [1.182, 4.228, 22.264], [4.767, 6.195, 15.738], [5.186, 0.718, 20.679], [3.592, 7.524, 17.026], [5.135, 5.967, 22.636], [5.14, 7.716, 18.543], [6.84, 0.918, 17.129], [10.303, 7.608, 18.569], [7.727, 5.897, 17.202], [5.131, 2.475, 22.633], [6.547, 5.278, 15.526], [6.88, 3.85, 17.609], [1.188, 7.73, 22.274], [1.183, 0.728, 22.269], [4.009, 6.023, 19.151], [3.772, 9.475, 21.163], [7.578, 5.973, 22.695], [9.016, 2.48, 21.161], [4.059, 2.291, 15.552], [10.388, 9.488, 22.655], [3.767, 2.476, 21.156], [4.439, 2.396, 18.676], [9.658, 2.39, 18.827], [6.169, 7.498, 16.734], [10.47, 0.086, 14.622], [1.895, 0.922, 17.45], [6.428, 4.224, 22.262], [0.074, 0.631, 18.453], [9.025, 9.48, 21.175], [2.657, 7.727, 20.879], [5.304, 4.395, 18.659], [1.012, 6.144, 18.137], [9.374, 4.817, 16.639], [0.8, 1.771, 14.266], [1.659, 9.536, 15.238], [1.91, 8.738, 13.549], [9.139, 5.874, 19.05], [1.211, 3.708, 16.367], [10.264, 3.892, 14.711], [6.28, 2.867, 15.562], [0.627, 3.569, 11.703], [7.989, 2.696, 12.885], [3.826, 5.075, 14.393], [5.484, 9.029, 15.518], [6.084, 2.911, 13.044], [2.745, 5.959, 17.848], [5.543, 7.481, 12.066], [2.852, 1.733, 14.186]]}, "structure_after_r2SCAN": {"cell_angstrom": [10.5, 10.5, 28.0], "elements": "O Si O O O O O O Si Si O O O Si O O O Si O O Si O O O Si Si O Si Si Si Si O O O O O O Si Si O Si O Si O O O O O Si Si O O O Si O O O Si O O Si O Si O O Si Si O O O O O Hf O O O Hf O O O O O O O O O Hf O Hf O O O O O O O Hf O O O O O Hf O Hf O O O Hf O Hf Hf Hf O O O Hf O Hf Hf O O O Hf Hf O Hf O Hf O O Hf O O O Hf O Hf Hf Hf O Hf O O O O Li O O Th Th Li Li O Li O Li O Li", "tags": "110000110001111101010001101100011000100010010101110001001001010101101000212111222211222212122122111221111212222212121111211221222122111112122111111111111111111", "positions_angstrom": [[9.894, 6.733, 11.932], [0.464, 1.53, 9.139], [7.84, 9.416, 5.771], [8.157, 5.403, 7.56], [1.144, 0.239, 6.017], [3.814, 4.537, 5.758], [6.782, 8.333, 10.013], [7.0, 0.747, 9.705], [5.002, 1.686, 6.293], [2.759, 5.348, 6.721], [5.724, 2.92, 5.547], [3.926, 1.331, 12.147], [4.812, 10.055, 10.304], [4.564, 10.356, 11.891], [9.162, 4.169, 12.309], [8.07, 8.606, 12.447], [7.448, 3.324, 9.068], [8.999, 5.471, 11.403], [1.737, 1.59, 8.14], [3.462, 9.22, 12.333], [8.158, 5.497, 5.932], [0.932, 2.723, 5.819], [3.029, 6.828, 6.139], [9.375, 5.03, 9.853], [9.602, 8.348, 11.929], [9.995, 9.21, 8.823], [9.8, 8.743, 10.335], [2.862, 5.028, 12.841], [6.322, 9.556, 6.337], [4.019, 7.942, 6.755], [8.679, 4.283, 8.61], [5.416, 5.885, 10.038], [7.507, 6.057, 11.338], [1.177, 5.092, 6.619], [6.14, 9.698, 7.955], [0.122, 8.522, 5.774], [2.914, 6.6, 12.238], [4.744, 5.787, 8.617], [5.435, 4.437, 6.002], [9.903, 0.354, 8.872], [6.33, 6.991, 10.84], [5.652, 0.36, 5.676], [0.051, 3.935, 6.397], [3.623, 3.955, 11.85], [9.838, 3.474, 7.792], [5.288, 2.682, 10.339], [8.956, 8.503, 7.81], [4.194, 7.832, 14.306], [4.003, 7.697, 12.731], [6.296, 2.161, 9.209], [4.578, 7.365, 8.191], [5.369, 8.294, 5.923], [9.338, 4.465, 5.443], [7.421, 9.814, 13.377], [8.583, 6.984, 5.532], [2.973, 9.179, 6.664], [0.466, 2.302, 10.44], [1.333, 9.26, 6.621], [5.412, 1.902, 7.838], [1.355, 4.547, 13.037], [9.041, 8.372, 6.189], [5.966, 10.223, 12.696], [1.845, 1.586, 6.52], [8.524, 0.482, 13.349], [5.596, 4.886, 7.564], [4.745, 2.787, 11.88], [6.222, 9.793, 9.542], [3.397, 1.702, 6.11], [0.083, 9.163, 12.903], [3.217, 5.222, 8.303], [0.969, 8.95, 8.178], [6.674, 5.241, 5.303], [6.209, 7.748, 22.095], [9.45, 0.187, 16.392], [10.165, 6.009, 22.469], [3.937, 4.668, 16.812], [7.685, 9.608, 16.971], [0.899, 9.162, 18.138], [2.107, 9.506, 22.516], [4.912, 9.497, 22.465], [2.425, 4.25, 20.692], [10.206, 4.261, 20.505], [3.692, 9.468, 18.852], [6.302, 9.352, 18.469], [2.108, 6.0, 22.51], [7.681, 0.751, 20.704], [6.207, 0.748, 22.092], [7.353, 9.502, 22.522], [-0.086, 4.312, 18.191], [10.212, 0.752, 20.508], [6.248, 6.138, 18.61], [10.157, 2.513, 22.459], [2.431, 0.75, 20.701], [8.667, 7.738, 16.914], [4.962, 7.742, 20.507], [7.684, 7.755, 20.711], [2.446, 9.452, 16.878], [8.147, 2.835, 14.679], [7.138, 9.419, 14.916], [4.955, 4.247, 20.499], [2.101, 2.504, 22.511], [4.23, 10.303, 16.538], [5.09, 0.49, 18.22], [8.948, 9.656, 18.772], [2.599, 2.77, 16.987], [10.214, 7.766, 20.516], [1.654, 3.462, 18.592], [7.678, 4.256, 20.699], [3.546, 5.999, 20.982], [7.348, 2.502, 22.51], [8.796, 6.005, 20.995], [0.958, 4.254, 22.088], [4.574, 6.245, 15.58], [4.961, 0.744, 20.504], [3.375, 7.55, 16.861], [4.91, 5.993, 22.461], [4.918, 7.749, 18.38], [6.617, 0.946, 16.965], [10.083, 7.633, 18.399], [7.521, 5.937, 17.045], [4.906, 2.5, 22.458], [6.363, 5.337, 15.36], [6.675, 3.904, 17.458], [0.963, 7.755, 22.099], [0.958, 0.754, 22.093], [3.784, 6.048, 18.969], [3.547, 9.501, 20.987], [7.353, 5.998, 22.52], [8.791, 2.506, 20.985], [3.825, 2.338, 15.372], [10.163, 9.513, 22.48], [3.542, 2.501, 20.981], [4.237, 2.429, 18.476], [9.473, 2.427, 18.636], [5.961, 7.573, 16.561], [10.267, 0.131, 14.497], [1.679, 0.96, 17.331], [6.203, 4.249, 22.087], [-0.15, 0.651, 18.284], [8.8, 9.505, 20.999], [2.432, 7.753, 20.704], [5.081, 4.437, 18.491], [0.796, 6.191, 17.94], [9.169, 4.87, 16.475], [0.596, 1.806, 14.118], [1.44, 9.609, 15.14], [1.785, 8.832, 13.512], [8.918, 5.91, 18.872], [0.986, 3.709, 16.242], [10.049, 3.914, 14.612], [6.076, 2.914, 15.438], [0.496, 3.538, 11.708], [7.837, 2.556, 12.825], [3.744, 5.131, 14.164], [5.242, 9.094, 15.359], [5.912, 2.893, 12.955], [2.532, 5.974, 17.661], [5.432, 7.478, 12.059], [2.611, 1.797, 14.034]]}, "run_times": ["melt and quench of 2 cells with the learned potential PET-MAD, 64 runs (159 atoms): 2,558 to 6,768 s each on 4 vCPUs (AMD EPYC, Intel Xeon).", "r²SCAN relaxation, 128 runs (159 atoms): 116 to 1,027 s each on 16 vCPUs (AMD EPYC, Intel Xeon).", "HSE06 single point, 4 runs (159 atoms): 545 to 753 s each on 16 vCPUs (Intel Xeon)."]}